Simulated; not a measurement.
{"formula": "GeS2", "space_group": "P4_2/nmc", "property": "infrared spectrum", "method": {"name": "r²SCAN+rVV10, from the harmonic vibrations at Γ and the Born charges, with the response to a field in r²SCAN", "program": "dft", "known_error": "In our tests of r²SCAN on 200 measured infrared and Raman lines of 41 crystals, half of the frequencies were within 1.6% and nine in ten within 7%, soft ones worst, but no intensity was compared with a measurement."}, "notes": ["Only a few kinds of bond are examined in naming a mode's motion, so it may also stretch others.", "The lines are at their harmonic, transverse frequencies. Stability away from Γ wasn't calculated. Intensities are areas, averaged over directions and for a mole of the formula as it's written. A relative one has the largest as 100, and is null where symmetry forbids the line. Brackets give the direction of the field that is absorbed. Only the main shares of the kinetic energy are given.", "The remaining notes are on the crystal's structure and ground state.", "A real form can lie above another if it is made at high pressure or temperature. DFT can also misrank two forms, as r²SCAN puts rutile above anatase, and hcp Co above bcc.", "The gap in r²SCAN+rVV10 is typically 20 to 30% too narrow, by our tests."], "caution": "The crystal's structure or ground state is in some doubt; see the notes after the results.", "values": {"infrared_active_lines": 3, "strongest_line_cm-1": 336, "its_intensity_km_per_mol": 702, "total_intensity_km_per_mol": 848, "highest_polar_longitudinal_frequency_cm-1": 464, "lines": [{"frequency_cm-1": 41, "symmetry": "Eg", "relative_intensity": null, "raman_active": true, "kinetic_energy": "Ge 57%, S 43%"}, {"frequency_cm-1": 57, "symmetry": "B1g", "relative_intensity": null, "raman_active": true, "kinetic_energy": "Ge 54%, S 46%"}, {"frequency_cm-1": 126, "symmetry": "Eu (⊥ c)", "relative_intensity": 11, "raman_active": false, "kinetic_energy": "S 81%, Ge 19%"}, {"frequency_cm-1": 136, "symmetry": "Eg", "relative_intensity": null, "raman_active": true, "kinetic_energy": "S 83%, Ge 17%"}, {"frequency_cm-1": 336, "symmetry": "Eu (⊥ c)", "relative_intensity": 100, "raman_active": false, "kinetic_energy": "S 72%, Ge 28%", "motion": "stretches Ge–S"}, {"frequency_cm-1": 345, "symmetry": "Eg", "relative_intensity": null, "raman_active": true, "kinetic_energy": "S 74%, Ge 26%", "motion": "stretches Ge–S"}, {"frequency_cm-1": 353, "symmetry": "B2u", "relative_intensity": null, "raman_active": false, "kinetic_energy": "S 100%"}, {"frequency_cm-1": 356, "symmetry": "A1g", "relative_intensity": null, "raman_active": true, "kinetic_energy": "S 100%"}, {"frequency_cm-1": 452, "symmetry": "A2u (∥ c)", "relative_intensity": 10, "raman_active": false, "kinetic_energy": "S 53%, Ge 47%", "motion": "stretches Ge–S"}, {"frequency_cm-1": 463, "symmetry": "B1g", "relative_intensity": null, "raman_active": true, "kinetic_energy": "S 54%, Ge 46%", "motion": "stretches Ge–S"}]}, "structure": {"origin_choice": 2, "cell": {"a": 3.476, "c": 11.006}, "sites": [["Ge", "2a", 0.75, 0.25, 0.75], ["S", "4d", 0.25, 0.25, 0.1221]], "relaxed_in": "r²SCAN+rVV10", "starting_structure": "a calculated one from the Materials Project"}, "ground_state": {"method": "r²SCAN+rVV10", "program": "dft", "energy_above_hull_meV_per_atom": 26, "magnetic_order": "none"}, "notes_on_the_results": {"notes": ["By symmetry, the optical modes are A1g + 2B1g + 3Eg, seen in Raman spectra alone; A2u + 2Eu, seen in infrared spectra alone; and B2u, seen in neither.", "The Born charges, as means over directions and each element's atoms, are 2.82 for Ge and −1.41 for S. A line's dipole needn't follow from the mean Born charges, since their principal values run from 1.55 to 3.45 for Ge and from −2.62 to −0.77 for S.", "The remaining notes are on the crystal's structure and ground state.", "The crystal lies 26 meV per atom above another structure of this formula, a measured one (COD 1528803) in space group I-42d, whose strongest bonds, judged by their lengths, form a three-dimensional network."]}, "run_times": {"this_property": ["r²SCAN+rVV10 finite-difference Γ-point phonons with their ground state (6 atoms, 128 k-points): 15 s on 16 vCPUs (Intel Xeon).", "r²SCAN DFPT permittivity and Born charges with their ground state (6 atoms, 128 k-points, 432-point k-mesh for the density and further k-points of its own for the field's response): 62 s on 4 vCPUs (AMD EPYC).", "Together these used 8.1 vCPU-minutes."]}}